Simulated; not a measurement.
{"formula": "Rb3Ag2SrF9", "space_group": "C2/m", "property": "Bader charges", "method": {"name": "r²SCAN, with Bader's analysis of the density", "program": "our DFT code", "known_error": "In our tests on over 100 crystals, our DFT code's and VASP's mean charges of an element differed by 0.01 e in the median, and by about 0.3 e at most, in perchlorates, where our DFT code's match a calculation with all the electrons."}, "notes": ["Sites are numbered by element in the order of the structure's list, and are given only where an element's atoms differ by 0.05 e or more.", "A Bader charge is not an oxidation state: in a salt it's usually smaller, and in an alloy it also counts how the atoms share the space.", "Our own script averages the atoms' charges, and gives any maximum of the density on a bond between two like atoms of a non-metal or metalloid to those atoms.", "The remaining notes are on the crystal's structure and ground state.", "r²SCAN can choose the wrong magnetic order, or give one to a crystal that really has none."], "caution": "The crystal's structure or ground state is in some doubt; see the notes after the results.", "values": {"mean_charges_e": {"Rb": 0.91, "Ag": 1.23, "Sr": 1.69, "F": -0.77}, "charges_of_unlike_sites_e": {"F1": -0.71, "F2": -0.7, "F3": -0.78, "F4": -0.8}, "mean_basin_volumes_Å3": {"Rb": 26.6, "Ag": 14.4, "Sr": 16.1, "F": 16.1}}, "structure": {"cell": {"a": 10.848, "b": 6.326, "c": 7.861, "beta": 90.87}, "sites": [["Rb", "2a", 0, 0, 0], ["Rb", "4i", 0.3349, 0, 0.3115], ["Ag", "4i", 0.3325, 0, 0.8445], ["Sr", "2c", 0, 0, 0.5], ["F", "2b", 0, 0.5, 0], ["F", "4e", 0.25, 0.25, 0], ["F", "4i", 0.1644, 0, 0.6967], ["F", "8j", 0.0902, 0.2554, 0.3246]], "relaxed_in": "r²SCAN", "starting_structure": "a calculated one from the Alexandria database"}, "ground_state": {"method": "r²SCAN", "program": "our DFT code", "energy_above_hull_meV_per_atom": 54, "magnetic_order": "antiferromagnetic"}, "notes_on_the_results": {"notes": ["The remaining notes are on the crystal's structure and ground state.", "The crystal's relaxation began in space group P-3m1 with 15 atoms in the primitive cell, and didn't keep that symmetry.", "Without a U, the gap in r²SCAN of a compound with moments on an open d shell can be several times too narrow."]}, "run_times": {"this_property": ["Our DFT code, r²SCAN single point with Bader charges (30 atoms, 256 k-points, spin-polarised): 2.3 min on 16 vCPUs (Intel Xeon)."]}}